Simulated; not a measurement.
{"formula": "TiPtGa2", "space_group": "Cmcm", "property": "orbital make-up of the electronic states", "method": {"name": "r²SCAN, with Löwdin's projections of the states", "program": "our DFT code", "known_error": "In our tests on 61 crystals, our DFT code and VASP agreed within 0.05 eV on a centre and 1 point on a share nine times in ten, but another choice of orbitals often changes a share by 10 to 60% of itself, and typically moves a centre by 0.1 eV, or by 0.3 for an early metal's d and 0.7 for a metal's p."}, "notes": ["Our DFT code projects the states on free atoms' orbitals, made orthogonal by Löwdin's method, and our own script averages over energy, so counts and shares are approximate.", "A shell's centre is the mean energy of the middle 80% of its filled states, over all its element's atoms, and its marks are the means around their 10% and 90% points. Its count includes its share of the bonds, so a formally empty shell has one too.", "Energies are from the Fermi level, and states are counted down to −12 eV, or −17 for Ti 3d, Ga 4s and Ga 4p. A shell may have gaps between its marks, so its centre is a mean and needn't be a level. Weight in a distant band can pull a mark far out, and the centre too.", "Densities of states are of both spins, and are converged to about 5%, except beside narrow peaks and in dips. Those at the Fermi level are averaged over about 0.1 eV, so beside a steep edge they take in its tail.", "The rest of the states lies in shells that aren't named, such as most elements' outer s, or in no orbital, as between the atoms. Most metals' empty p shells aren't projected on, so their neighbours' counts and shares take in part of that weight.", "These states are calculated without spin–orbit coupling, which would split Pt 5d."], "caution": "The crystal's structure or ground state is in some doubt; see the notes after the results.", "values": {"filled_shells": {"Ti 3d": {"electrons_per_atom": 2.8, "centre_eV": -1.77, "lower_mark_eV": -5.5, "upper_mark_eV": -0.2}, "Pt 5d": {"electrons_per_atom": 8.9, "centre_eV": -4.32, "lower_mark_eV": -6.0, "upper_mark_eV": -2.4}, "Ga 4s": {"electrons_per_atom": 1.1, "centre_eV": -7.52, "lower_mark_eV": -10.3, "upper_mark_eV": -2.6}, "Ga 4p": {"electrons_per_atom": 2.4, "centre_eV": -3.98, "lower_mark_eV": -8.4, "upper_mark_eV": -1.0}}, "states_at_the_fermi_level_per_eV_per_atom": 0.4, "mean_states_per_eV_per_atom_in_ranges_from_the_fermi_level": {"−1.5 to 0 eV": 0.52, "−0.3 to 0 eV": 0.48, "0 to 0.3 eV": 0.36, "0 to 1.5 eV": 0.81}, "shares_at_the_fermi_level_percent": {"Ti 3d": 69, "Ga 4p": 15, "Pt 5d": 11, "Ga 4s": 2, "the rest": 4}, "states_at_the_fermi_level_per_eV_per_atom_of_its_element": {"Ti 3d": 1.11, "Pt 5d": 0.17, "Ga 4s": 0.013, "Ga 4p": 0.12}}, "structure": {"cell": {"a": 4.121, "b": 9.682, "c": 6.356}, "sites": [["Ti", "4c", 0, 0.0816, 0.25], ["Pt", "4c", 0, 0.8005, 0.25], ["Ga", "8f", 0, 0.3744, 0.0413]], "relaxed_in": "r²SCAN", "starting_structure": "a calculated one from the Alexandria database"}, "ground_state": {"method": "r²SCAN", "program": "our DFT code", "energy_above_hull_meV_per_atom": 68, "magnetic_order": "ferromagnetic", "kind_of_order_is_decided_in_this_method": false}, "notes_on_the_results": {"notes": ["Within 1.5 eV of the Fermi level the density of states, per eV and atom and averaged over about 0.1 eV, is highest (1.16) at +1.20 eV. Within 1.5 eV of the Fermi level it is lowest (0.31) at −0.40 eV.", "The remaining notes are on the crystal's structure and ground state.", "The magnetic order is undecided, since the lowest states are too close to rank with confidence. DFT often gives a metal weak moments that the real one lacks, so this one's may not be real."]}, "run_times": {"this_property": ["Our DFT code, r²SCAN single point with density of states (8 atoms, 486 k-points, 3,179-point k-mesh for the density of states, spin-polarised): 36 s on 16 vCPUs (AMD EPYC)."]}}